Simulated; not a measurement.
{"material": "amorphous SiO₂/largely crystalline HfO₂ with an oxide layer of 75% Ga and 25% Nb", "family": "dipole layers between amorphous silica and largely crystalline hafnia", "design": {"dopant": "Nb", "codopant": "Ga", "share": 75}, "added_cations_1e14_per_cm2": {"Ga": 5.44, "Nb": 1.81}, "method": "Learned potentials made this structure. NEP89 quenched the two films, and PET-MAD relaxed them, and then, with every mass set to 25 u, melted the middle of the stack at 5000 K, held it at 3200 K for 4.5 ps, cooled it to 1400 K in 9 ps and then to 100 K, and relaxed it. r²SCAN at 500 eV (PAW, Γ point, dipole correction) then relaxed it for up to 12 steps, towards 0.12 eV/Å. Atoms tagged 0 stayed where the potentials put them, and those tagged 2 moved as one body. The undoped stacks' and crystalline oxides' values were calculated beforehand in the DFT code, with the same PAW files. A threshold shift is the vacuum step of a blank, which is the same stack with a layer of HfO₂, less this stack's.", "check_against_measurements": "This method missed its check: for six elements, differences between mean shifts were 0.32 V off, where 0.25 was allowed and predicting no change gives 0.44. That supports a large change's direction, and not its size. The other quantities are unchecked. No measured shift was compared for Ga. No measured shift was compared for Nb.", "limits": "There is no silicon channel, gate metal or fixed charge, and the layer was put at the interface by hand. The potentials have no explicit long-range electrostatics. PET-MAD's energies favour large dipoles more than r²SCAN's do, so it probably exaggerates differences between layers. The slab's free faces can set its gap. The melt's height is fixed by an assumed volume for each oxide, which the added thickness mostly repeats.", "note": "This is one small glass. Its step scatters from glass to glass by 0.6 to 1.2 V, depending on the layer, so only the mean of many is a prediction. A state's shares are as the DFT code divides it among the atoms, and another division would give other shares.", "zero_of_the_shifts": "The blank only adds HfO₂ to HfO₂, which should shift nothing, yet its vacuum step lies 0.26 ± 0.05 V from that of the stack with no layer, for an unknown cause. So the zero of these shifts is unsure by about that much, and those from the blank were mostly more negative than the measured ones.", "threshold_shift_of_all_cells_V": {"mean": 0.107, "standard_error": 0.062, "cells": 126, "mean_from_the_stack_with_no_layer": 0.369}, "r2SCAN": {"vacuum_step_hafnia_less_silica_eV": -0.125, "slab_gap_eV": 3.039, "highest_filled_state_shares": {"O": 0.95, "Si": 0.0, "Hf": 0.04, "Ga": 0.0, "Nb": 0.0}, "lowest_empty_state_shares": {"O": 0.34, "Si": 0.01, "Hf": 0.01, "Ga": 0.04, "Nb": 0.61}, "threshold_shift_V": -1.519, "largest_force_left_eV_per_angstrom": 0.558, "dopants": {"Ga": {"effective_coordination_number": 3.76, "oxygen_bond_angstrom": 1.838, "share_of_its_oxygens_on_Si": 0.45, "share_of_its_oxygens_on_Hf": 0.3}, "Nb": {"effective_coordination_number": 3.83, "oxygen_bond_angstrom": 1.859, "share_of_its_oxygens_on_Si": 0.29, "share_of_its_oxygens_on_Hf": 0.14}}, "Si_O_Si_bridges": 42, "oxygens_on_one_Si": 12, "O_O_bonds": 0}, "structure_from_the_learned_potentials": {"cell_angstrom": [10.5, 10.5, 29.0], "elements": "O Si Si O O Si Si O O Si O O Si O O O O O Si O O O O O O O O O Si O O Si O O O Si Si O O O Si O O O Si O O Si O O Si Si Si O Si O O O O Si O O Si Si Si O Si Si O O O O O O Hf O Hf Hf O O O O Hf Hf O Hf O O O O O O Hf Hf O O Hf Hf O O Hf O O Hf Hf O O O O Hf Hf O O Hf O O Hf O O O O O Hf O O Hf O Hf O Hf O O O O Hf O O O Hf O O O O Hf O Ga Ga O O O O O O Ga Nb O O Ga O O Nb Ga Ga O O O", "tags": "0111010000010110100011110101010100000000111101111010001110010101110110011122112221212211122212112211221222211112112111221212121112222212112211211111111111111111111111", "positions_angstrom": [[0.079, 10.281, 7.717], [6.652, 3.462, 11.377], [5.777, 6.144, 10.341], [1.088, 3.726, 9.89], [1.404, 2.57, 7.513], [6.097, 3.872, 8.713], [5.028, 10.358, 7.081], [2.867, 2.865, 5.403], [10.083, 4.404, 7.736], [9.795, 4.608, 6.125], [2.537, 8.238, 8.485], [5.828, 2.967, 9.99], [1.362, 2.436, 5.891], [6.665, 0.33, 13.948], [3.719, 9.046, 10.955], [9.0, 10.304, 5.557], [6.594, 7.588, 10.014], [5.268, 10.115, 8.66], [1.043, 3.939, 8.313], [8.203, 4.44, 5.774], [8.45, 9.409, 9.547], [2.444, 7.226, 12.398], [0.046, 2.607, 12.013], [0.758, 9.291, 9.956], [4.459, 1.349, 6.777], [8.796, 0.741, 12.459], [0.972, 0.906, 5.501], [6.115, 10.164, 10.887], [0.024, 10.211, 6.079], [2.411, 7.241, 16.506], [4.045, 9.175, 6.548], [0.957, 6.562, 16.333], [6.815, 3.069, 7.557], [0.403, 8.743, 5.558], [2.076, 5.134, 7.918], [9.358, 0.05, 8.769], [3.682, 5.298, 8.14], [0.218, 3.483, 5.364], [10.279, 6.094, 5.675], [7.656, 1.917, 5.438], [3.9, 7.852, 12.155], [7.733, 8.868, 12.137], [6.6, 5.064, 11.302], [2.445, 3.234, 12.173], [0.621, 7.326, 6.298], [4.238, 5.448, 9.661], [0.121, 7.823, 15.568], [4.683, 10.248, 10.159], [3.463, 0.813, 10.146], [2.228, 7.192, 6.087], [7.942, 10.073, 13.252], [4.264, 2.882, 6.249], [7.805, 0.562, 6.303], [8.265, 0.832, 7.848], [9.278, 1.783, 11.345], [6.022, 2.838, 12.684], [6.495, 5.386, 8.843], [6.435, 10.212, 6.298], [4.238, 3.925, 7.506], [0.994, 6.748, 11.858], [4.31, 6.599, 7.386], [1.058, 6.742, 10.227], [3.308, 7.849, 7.096], [1.07, 3.777, 11.488], [1.084, 7.927, 9.142], [9.798, 1.123, 9.947], [7.058, 3.302, 5.986], [7.249, 8.957, 10.585], [10.385, 7.663, 12.492], [5.545, 3.432, 5.369], [0.199, 7.421, 7.882], [8.166, 2.919, 11.082], [9.72, 7.101, 19.959], [1.515, 0.298, 12.325], [4.254, 3.72, 22.11], [0.372, 3.723, 23.584], [5.904, 8.865, 19.514], [3.329, 6.999, 18.287], [5.669, 5.475, 21.627], [3.14, 5.47, 21.822], [2.814, 0.219, 23.633], [7.286, 8.876, 17.921], [6.918, 1.969, 23.21], [0.603, 5.481, 19.52], [8.391, 5.47, 21.822], [6.918, 8.969, 23.21], [3.798, 1.256, 13.857], [1.84, 3.642, 19.926], [1.788, 7.375, 19.556], [8.063, 7.219, 23.634], [5.623, 3.723, 23.582], [5.667, 1.973, 21.625], [3.197, 3.677, 18.481], [1.669, 8.968, 23.212], [6.977, 1.482, 17.697], [9.848, 3.897, 19.959], [1.668, 5.469, 23.213], [4.255, 7.22, 22.111], [4.32, 8.818, 18.204], [10.329, 6.235, 17.563], [1.668, 1.969, 23.21], [0.373, 0.223, 23.584], [1.092, 2.227, 14.764], [9.506, 3.72, 22.11], [9.505, 7.222, 22.11], [0.372, 7.225, 23.586], [0.418, 1.974, 21.627], [9.404, 3.444, 15.965], [9.769, 8.929, 18.05], [8.506, 7.225, 18.295], [6.01, 5.355, 19.477], [3.141, 8.969, 21.822], [1.708, 9.527, 17.651], [7.767, 3.358, 17.308], [8.064, 0.219, 23.633], [6.945, 3.524, 19.269], [8.47, 0.152, 18.231], [4.546, 3.71, 20.02], [2.813, 7.217, 23.635], [3.14, 1.972, 21.821], [1.894, 9.957, 14.911], [8.39, 8.971, 21.822], [3.319, 0.14, 18.254], [2.814, 3.719, 23.636], [1.81, 0.4, 19.686], [9.504, 0.221, 22.109], [4.523, 0.145, 19.948], [5.865, 1.808, 19.462], [7.057, 0.125, 19.788], [4.254, 0.221, 22.109], [5.622, 0.224, 23.583], [0.42, 5.475, 21.628], [8.391, 1.971, 21.82], [5.622, 7.223, 23.586], [0.699, 9.142, 19.483], [0.419, 8.973, 21.626], [9.755, 0.255, 19.908], [4.273, 1.959, 18.113], [6.919, 5.469, 23.212], [5.669, 8.973, 21.627], [4.577, 7.1, 20.008], [7.058, 7.124, 19.734], [8.064, 3.719, 23.635], [0.454, 2.128, 19.52], [4.334, 8.616, 13.529], [9.736, 4.886, 14.974], [2.082, 10.231, 10.706], [8.63, 6.076, 14.346], [4.574, 5.336, 18.039], [4.275, 10.423, 16.308], [9.395, 2.155, 18.126], [0.95, 5.335, 15.284], [9.909, 0.434, 16.405], [0.175, 2.121, 16.438], [2.048, 1.765, 13.31], [6.669, 3.155, 15.649], [8.771, 9.307, 14.387], [9.444, 7.671, 14.03], [2.042, 5.28, 18.06], [4.938, 6.801, 11.644], [3.687, 10.019, 14.687], [6.436, 2.101, 14.261], [0.511, 9.506, 16.224], [7.57, 5.442, 17.8], [0.684, 5.169, 12.164], [1.589, 2.306, 17.685]]}, "structure_after_r2SCAN": {"cell_angstrom": [10.5, 10.5, 29.0], "elements": "O Si Si O O Si Si O O Si O O Si O O O O O Si O O O O O O O O O Si O O Si O O O Si Si O O O Si O O O Si O O Si O O Si Si Si O Si O O O O Si O O Si Si Si O Si Si O O O O O O Hf O Hf Hf O O O O Hf Hf O Hf O O O O O O Hf Hf O O Hf Hf O O Hf O O Hf Hf O O O O Hf Hf O O Hf O O Hf O O O O O Hf O O Hf O Hf O Hf O O O O Hf O O O Hf O O O O Hf O Ga Ga O O O O O O Ga Nb O O Ga O O Nb Ga Ga O O O", "tags": "0111010000010110100011110101010100000000111101111010001110010101110110011122112221212211122212112211221222211112112111221212121112222212112211211111111111111111111111", "positions_angstrom": [[0.079, 10.281, 7.717], [6.784, 3.403, 11.324], [5.983, 6.065, 10.28], [1.193, 3.624, 9.869], [1.404, 2.57, 7.513], [5.994, 3.892, 8.686], [5.028, 10.358, 7.081], [2.867, 2.865, 5.403], [10.083, 4.404, 7.736], [9.795, 4.608, 6.125], [2.537, 8.238, 8.485], [5.918, 2.932, 9.968], [1.362, 2.436, 5.891], [6.744, 0.06, 13.835], [3.852, 8.928, 10.932], [9.0, 10.304, 5.557], [6.715, 7.537, 10.0], [5.268, 10.115, 8.66], [1.043, 3.939, 8.313], [8.203, 4.44, 5.774], [8.505, 9.352, 9.478], [2.545, 7.197, 12.38], [0.126, 2.517, 12.002], [0.817, 9.252, 10.014], [4.459, 1.349, 6.777], [8.901, 0.66, 12.492], [0.972, 0.906, 5.501], [6.213, 10.082, 10.872], [0.024, 10.211, 6.079], [3.136, 6.744, 16.34], [4.045, 9.175, 6.548], [1.626, 6.311, 16.042], [6.815, 3.069, 7.557], [0.403, 8.743, 5.558], [2.076, 5.134, 7.918], [9.358, 0.05, 8.769], [3.682, 5.298, 8.14], [0.218, 3.483, 5.364], [10.279, 6.094, 5.675], [7.656, 1.917, 5.438], [4.034, 7.698, 12.085], [7.924, 8.767, 12.061], [6.786, 5.011, 11.265], [2.614, 2.946, 12.127], [0.621, 7.326, 6.298], [4.426, 5.18, 9.562], [0.899, 7.681, 15.331], [4.762, 10.168, 10.181], [3.564, 0.744, 10.284], [2.228, 7.192, 6.087], [8.15, 9.899, 13.219], [4.264, 2.882, 6.249], [7.805, 0.562, 6.303], [8.265, 0.832, 7.848], [9.372, 1.71, 11.375], [6.177, 2.803, 12.647], [6.641, 5.353, 8.809], [6.435, 10.212, 6.298], [4.238, 3.925, 7.506], [1.122, 6.608, 11.857], [4.31, 6.599, 7.386], [1.133, 6.7, 10.217], [3.308, 7.849, 7.096], [1.242, 3.574, 11.486], [1.095, 7.904, 9.16], [9.84, 1.053, 9.962], [7.058, 3.302, 5.986], [7.362, 8.902, 10.558], [10.444, 7.398, 12.54], [5.545, 3.432, 5.369], [0.199, 7.421, 7.882], [8.27, 2.824, 11.055], [10.464, 6.512, 19.796], [1.796, 0.201, 12.443], [5.034, 3.149, 21.99], [1.152, 3.152, 23.465], [6.638, 8.307, 19.395], [4.041, 6.427, 18.118], [6.449, 4.904, 21.507], [3.92, 4.898, 21.702], [3.594, -0.353, 23.513], [7.961, 8.341, 17.776], [7.697, 1.398, 23.091], [1.328, 4.932, 19.416], [9.171, 4.899, 21.702], [7.698, 8.397, 23.091], [4.503, 1.291, 13.998], [2.597, 3.076, 19.854], [2.527, 6.855, 19.392], [8.843, 6.647, 23.514], [6.403, 3.152, 23.462], [6.447, 1.402, 21.505], [3.913, 3.136, 18.396], [2.449, 8.396, 23.092], [7.645, 0.94, 17.573], [10.6, 3.343, 19.818], [2.448, 4.898, 23.093], [5.035, 6.649, 21.992], [5.021, 8.256, 18.105], [11.031, 5.849, 17.253], [2.448, 1.398, 23.09], [1.152, -0.349, 23.464], [1.69, 2.099, 14.77], [10.286, 3.149, 21.99], [10.284, 6.65, 21.991], [1.152, 6.653, 23.467], [1.198, 1.402, 21.507], [10.019, 3.137, 15.97], [10.433, 8.434, 17.978], [9.205, 6.715, 18.135], [6.742, 4.829, 19.365], [3.921, 8.398, 21.702], [2.436, 9.05, 17.484], [8.37, 2.834, 17.206], [8.844, -0.353, 23.513], [7.677, 2.975, 19.172], [9.164, -0.387, 18.131], [5.306, 3.143, 19.901], [3.593, 6.645, 23.515], [3.92, 1.4, 21.701], [2.815, 10.01, 14.78], [9.17, 8.399, 21.702], [4.065, -0.422, 18.182], [3.594, 3.148, 23.516], [2.578, -0.17, 19.58], [10.284, -0.351, 21.989], [5.292, -0.42, 19.838], [6.585, 1.26, 19.356], [7.817, -0.417, 19.673], [5.033, -0.351, 21.99], [6.402, -0.347, 23.463], [1.199, 4.903, 21.508], [9.17, 1.4, 21.701], [6.402, 6.652, 23.466], [1.423, 8.597, 19.355], [1.199, 8.402, 21.506], [10.516, -0.265, 19.78], [4.959, 1.391, 18.007], [7.699, 4.898, 23.092], [6.449, 8.402, 21.508], [5.319, 6.513, 19.857], [7.808, 6.595, 19.617], [8.844, 3.148, 23.515], [1.195, 1.576, 19.417], [4.724, 8.316, 13.414], [10.227, 4.742, 15.253], [2.158, 10.142, 10.787], [9.068, 6.063, 14.976], [5.291, 4.771, 17.912], [5.121, 9.85, 16.233], [10.067, 1.614, 18.009], [1.462, 5.143, 14.94], [10.67, 0.016, 16.19], [0.764, 1.756, 16.422], [2.647, 1.55, 13.4], [7.204, 2.724, 15.6], [8.954, 9.15, 14.371], [9.812, 7.554, 14.221], [2.755, 4.734, 17.979], [4.942, 6.609, 11.44], [4.672, 9.871, 14.55], [6.493, 1.958, 14.173], [1.477, 9.306, 15.971], [8.261, 4.905, 17.714], [0.99, 5.013, 12.108], [2.253, 1.827, 17.587]]}, "run_times": ["melt and quench of 2 cells with the learned potential PET-MAD, 64 runs (166 atoms): 2,062 to 4,913 s each on 4 vCPUs (AMD EPYC, Intel Xeon).", "r²SCAN relaxation, 128 runs (166 atoms): 105 to 1,262 s each on 16 vCPUs (AMD EPYC, Intel Xeon).", "HSE06 single point, 4 runs (166 atoms): 441 to 734 s each on 16 vCPUs (AMD EPYC)."]}